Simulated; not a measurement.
{"formula": "SrPt2GaSi", "space_group": "P4/nmm", "property": "Bader charges", "method": {"name": "r²SCAN, with Bader's analysis of the density", "program": "our DFT code", "known_error": "In our tests on over 100 crystals, our DFT code's and VASP's mean charges of an element differed by 0.01 e in the median, and by about 0.3 e at most, in perchlorates, where our DFT code's match a calculation with all the electrons."}, "notes": ["Sites are numbered by element in the order of the structure's list, and are given only where an element's atoms differ by 0.05 e or more.", "A Bader charge is not an oxidation state: in a salt it's usually smaller, and in an alloy it also counts how the atoms share the space.", "Our own script averages the atoms' charges, and gives any maximum of the density on a bond between two like atoms of a non-metal or metalloid to those atoms.", "Electrons between the atoms, as in an electride, count as an atom's unless the density has a maximum there.", "The values leave out spin–orbit coupling."], "structure": {"origin_choice": 2, "cell": {"a": 4.292, "c": 10.335}, "sites": [["Sr", "2c", 0.25, 0.25, 0.256], ["Pt", "2a", 0.75, 0.25, 0], ["Pt", "2c", 0.25, 0.25, 0.613], ["Ga", "2c", 0.25, 0.25, 0.8663], ["Si", "2b", 0.75, 0.25, 0.5]], "relaxed_in": "r²SCAN", "starting_structure": "a calculated one from the Open Quantum Materials Database"}, "values": {"mean_charges_e": {"Sr": 1.42, "Pt": -1.39, "Ga": 0.43, "Si": 0.93}, "charges_of_unlike_sites_e": {"Pt1": -0.92, "Pt2": -1.86}, "mean_basin_volumes_Å3": {"Sr": 17.3, "Pt": 25.0, "Ga": 15.1, "Si": 12.7}}, "ground_state": {"method": "r²SCAN", "program": "our DFT code", "energy_above_hull_meV_per_atom": 35, "magnetic_order": "none"}, "notes_on_the_results": {"notes": ["The remaining notes are on the crystal's structure and ground state.", "The crystal lies 35 meV per atom above another structure of this formula, one from OQMD in space group P4/nmm too but with its atoms arranged differently."]}, "run_times": {"this_property": ["Our DFT code, r²SCAN single point with Bader charges (10 atoms, 486 k-points): 50 s on 4 vCPUs (Intel Xeon)."]}}